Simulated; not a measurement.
{"formula": "BaNiSi", "space_group": "P2_13", "property": "orbital make-up of the electronic states", "method": {"name": "r²SCAN, with Löwdin's projections of the states", "program": "our DFT code", "known_error": "In our tests on 61 crystals, our DFT code and VASP agreed within 0.05 eV on a centre and 1 point on a share nine times in ten, but another choice of orbitals often changes a share by 10 to 60% of itself, and typically moves a centre by 0.1 eV, or by 0.3 for an early metal's d and 0.7 for a metal's p."}, "notes": ["Our DFT code projects the states on free atoms' orbitals, made orthogonal by Löwdin's method, and our own script averages over energy, so counts and shares are approximate.", "A shell's centre is the mean energy of the middle 80% of its filled states, over all its element's atoms, and its marks are the means around their 10% and 90% points. Its count includes its share of the bonds, so a formally empty shell has one too.", "Energies are from the Fermi level, and states are counted down to −12 eV, or −17 for Ba 5p and Si 3p. A shell may have gaps between its marks, so its centre is a mean and needn't be a level. Weight in a distant band can pull a mark far out, and the centre too.", "Densities of states are of both spins, and are converged to about 5%, except beside narrow peaks and in dips. Those at the Fermi level are averaged over about 0.1 eV, so beside a steep edge they take in its tail.", "The rest of the states lies in shells that aren't named, such as most elements' outer s, or in no orbital, as between the atoms. Most metals' empty p shells aren't projected on, so their neighbours' counts and shares take in part of that weight.", "The empty d shell of Ba is projected on for the shares, and not for the counts.", "The d shell of Ba is wide enough to take in part of the neighbours' states, so its weight at the Fermi level can be too high.", "These states are calculated without spin–orbit coupling, which would split Ba 5p."], "structure": {"cell": {"a": 6.468}, "sites": [["Ba", "4a", 0.1046, 0.1046, 0.1046], ["Ni", "4a", 0.8488, 0.8488, 0.8488], ["Si", "4a", 0.3991, 0.3991, 0.3991]], "relaxed_in": "r²SCAN", "starting_structure": "a calculated one from the Alexandria database"}, "values": {"filled_shells": {"Ba 5p": {"electrons_per_atom": 6.0, "centre_eV": -13.45, "lower_mark_eV": -13.9, "upper_mark_eV": -12.6}, "Ni 3d": {"electrons_per_atom": 9.0, "centre_eV": -1.8, "lower_mark_eV": -2.8, "upper_mark_eV": -1.0}, "Si 3p": {"electrons_per_atom": 3.5, "centre_eV": -2.28, "lower_mark_eV": -4.5, "upper_mark_eV": -0.5}}, "states_at_the_fermi_level_per_eV_per_atom": 0.23, "mean_states_per_eV_per_atom_in_ranges_from_the_fermi_level": {"−1.5 to 0 eV": 1.05, "−0.3 to 0 eV": 0.42, "0 to 0.3 eV": 0.16, "0 to 1.5 eV": 0.45}, "shares_at_the_fermi_level_percent": {"Si 3p": 34, "Ni 3d": 28, "Ba 5d": 27, "the rest": 10}, "states_at_the_fermi_level_per_eV_per_atom_of_its_element": {"Ba 5d": 0.19, "Ni 3d": 0.19, "Si 3p": 0.24}}, "ground_state": {"method": "r²SCAN", "program": "our DFT code", "energy_above_hull_meV_per_atom": 25, "magnetic_order": "none"}, "notes_on_the_results": {"notes": ["Within 1.5 eV of the Fermi level the density of states, per eV and atom and averaged over about 0.1 eV, is highest (4.58) at the lower end of that range. Within 1.5 eV of the Fermi level it is lowest (0.14) at +0.25 eV.", "The remaining notes are on the crystal's structure and ground state.", "The crystal lies 25 meV per atom above another structure of this formula, one from our own calculations in space group C2/m."]}, "run_times": {"this_property": ["Our DFT code, r²SCAN single point with density of states, 2 runs (12 atoms, 6×6×6 k-mesh, 10×10×10 k-mesh for the density of states): 15 to 46 s each on 16 vCPUs.", "Of these, the runs added for the analysis of the shells (methods run: r²SCAN) used 12 vCPU-minutes.", "Of these, the runs added for the analysis of the Fermi level (methods run: r²SCAN) used 4.0 vCPU-minutes.", "A calculation may also rest on runs that weren't added for it."]}}